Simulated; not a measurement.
{"formula": "Ti2OF5", "space_group": "P3_221", "property": "a calculation that gave no result", "of": {"calculation": "magnetocrystalline anisotropy", "settings": {"functional": "r2SCAN", "self-consistent": false}}, "method": {"name": "magnetocrystalline anisotropy, for the crystal as relaxed in r²SCAN+U (U = 1.4 eV on Ti)", "program": "dft"}, "notes": ["The remaining notes are on the crystal's structure and ground state.", "In our tests on five chlorides and bromides, the gap in r²SCAN with a U was up to 1.5 eV too narrow. We have tested no fluoride, whose gap may be several eV too narrow.", "r²SCAN+U can choose the wrong magnetic order, or give one to a crystal that really has none.", "A U can give moments to a compound with one d electron that really has none, as it does the metal SrVO₃, and VO₂, whose ions really pair."], "caution": "The crystal's structure or ground state is in some doubt; see the notes after the results.", "structure": {"cell": {"a": 5.374, "c": 13.504}, "sites": [["Ti", "6c", 0.0156, 0.3227, 0.0788], ["O", "3a", 0.867, 0, "2/3"], ["F", "3b", 0.7703, 0, "1/6"], ["F", "6c", 0.1223, 0.681, 0.5067], ["F", "6c", 0.2372, 0.6831, 0.0039]], "relaxed_in": "r²SCAN+U (U = 1.4 eV on Ti)", "starting_structure": "a guess, made by putting other elements into another crystal's structure, and relaxing or resizing it with learned potentials"}, "ground_state": {"method": "r²SCAN+U", "program": "dft", "energy_above_hull_meV_per_atom": 21, "magnetic_order": "ferromagnetic", "kind_of_order_is_decided_in_this_method": false}, "notes_on_the_results": {"notes": ["The anisotropy is not settled, since r²SCAN loses the gap that the crystal has in its ground state; and since the spins' response to spin–orbit coupling could not be solved in second variation. The finest k-mesh has 144 points, with a smearing of 0.1 eV.", "The remaining notes are on the crystal's structure and ground state.", "The search of magnetic orders also led to another form, with space group C2 and 13.80 Å³ per atom, which is 5 meV per atom lower.", "Another structure of this formula, one built by analogy with a form of V₂OF₅, in space group P2_1, lies 11 meV per atom below the crystal.", "The magnetic order is undecided, since the lowest states are too close to rank with confidence.", "The gap depends on the order: in r²SCAN+U and on the same k-points, another state, with opposed spins and no net moment, has no gap."]}, "run_times": {"this_calculation": ["r²SCAN single point with force-theorem magnetic anisotropy, stopped by an error (24 atoms, 50 k-points, spin-polarised): 60 s on 16 vCPUs (AMD EPYC).", "r²SCAN single point (24 atoms, 50 k-points, spin-polarised): 76 s on 4 vCPUs (AMD EPYC).", "r²SCAN single point (24 atoms, 144 k-points, spin-polarised): 43 s on 16 vCPUs (AMD EPYC).", "pymatgen, Ewald sums of magnetic dipoles: 1 s on 4 vCPUs (AMD EPYC).", "Together these used 33 vCPU-minutes."]}}